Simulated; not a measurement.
{"formula": "Sr2SiO4", "space_group": "P2_1/c", "property": "dielectric response", "method": {"name": "r²SCAN perturbation theory, at 0 K", "program": "dft", "known_error": "In our tests against measurements, in r²SCAN, electronic permittivities of main-group and closed-shell compounds were typically 4% too high (65 crystals), and static ones under 20 were 4% off (85, mostly measured at room temperature)."}, "notes": ["The indices and the reflectance, at normal incidence, hold well below the gap and above the vibrations, and the polarisability is by Clausius and Mossotti's relation. A single permittivity is a mean over directions, and the single index and the reflectance follow from the mean electronic permittivity. The principal indices are listed lowest first, and the birefringence is their spread.", "Tensors have x along a and y in the plane of a and b, and a Born tensor is that of the atom at its site's listed position, with a row for each direction of the field. An element's sites are numbered in the structure's order.", "The listed frequencies are harmonic, at Γ and transverse, with each degenerate set given once. Stability away from Γ wasn't calculated.", "The remaining notes are on the crystal's structure and ground state.", "The gap in r²SCAN is typically 20 to 30% too narrow, by our tests."], "values": {"static_permittivity": 12.3, "electronic_permittivity": 3.07, "ionic_permittivity": 9.26, "refractive_index": 1.75, "principal_refractive_indices": [1.741, 1.748, 1.769], "birefringence": 0.028, "reflectance_below_the_gap": 0.075, "electronic_polarisability_Å3_per_formula_unit": 9.54, "static_permittivity_tensor": [[13.0, 0, -1.1], [0, 9.82, 0], [-1.1, 0, 14.2]], "electronic_permittivity_tensor": [[3.05, 0, 0.01], [0, 3.13, 0], [0.01, 0, 3.03]], "born_charges_e": [{"site": "Sr1", "mean": 2.5, "tensor": [[2.42, 0.02, -0.05], [-0.02, 2.46, 0.04], [-0.02, 0.08, 2.6]]}, {"site": "Sr2", "mean": 2.52, "tensor": [[2.46, 0.04, 0.01], [0.02, 2.75, 0.01], [0, 0.04, 2.34]]}, {"site": "Si", "mean": 2.85, "tensor": [[2.93, 0, 0.04], [0, 2.93, 0], [0.09, 0.02, 2.67]]}, {"site": "O1", "mean": -1.97, "tensor": [[-2.25, -0.27, 0.26], [-0.25, -1.91, 0.13], [0.27, 0.13, -1.73]]}, {"site": "O2", "mean": -1.98, "tensor": [[-1.79, 0.1, 0.1], [0.09, -1.86, -0.27], [0.05, -0.25, -2.29]]}, {"site": "O3", "mean": -1.95, "tensor": [[-1.56, 0.11, 0.04], [0.1, -2.67, 0.08], [0.04, 0.08, -1.62]]}, {"site": "O4", "mean": -1.96, "tensor": [[-2.22, -0.14, -0.39], [-0.11, -1.7, -0.12], [-0.44, -0.08, -1.97]]}], "infrared_active_frequencies_cm-1": [73, 85, 96, 113, 118, 136, 136, 145, 145, 159, 171, 171, 184, 190, 204, 207, 213, 220, 226, 231, 258, 360, 362, 370, 406, 488, 489, 498, 503, 517, 521, 836, 837, 871, 892, 902, 942, 951, 964], "permittivity_that_each_adds": [0.0, 0.32, 0.0, 2.21, 0.01, 0.26, 0.0, 1.12, 0.02, 0.0, 0.12, 0.18, 0.45, 0.45, 1.17, 0.73, 0.35, 0.81, 0.19, 0.05, 0.03, 0.0, 0.01, 0.0, 0.0, 0.09, 0.0, 0.09, 0.06, 0.03, 0.01, 0.02, 0.01, 0.14, 0.0, 0.16, 0.08, 0.07, 0.01], "other_optical_frequencies_cm-1": [71, 79, 102, 102, 106, 123, 124, 130, 132, 142, 146, 164, 167, 169, 188, 192, 201, 205, 206, 232, 235, 244, 249, 256, 354, 379, 391, 393, 498, 503, 512, 513, 532, 543, 837, 842, 861, 876, 903, 908, 952, 969], "highest_polar_longitudinal_frequency_cm-1": 1025}, "measured": ["Measured: refractive index 1.756 (at 589 nm, greatest principal value, immersion).", "Measured: refractive index 1.728 (monoclinic, at 589 nm, least principal value).", "Measured: refractive index 1.758 (monoclinic, at 589 nm, greatest principal value)."], "structure": {"cell": {"a": 5.673, "b": 7.089, "c": 11.01, "beta": 117.85}, "sites": [["Sr", "4e", 0.0296, 0.0003, 0.3026], ["Sr", "4e", 0.3135, 0.1579, 0.0767], ["Si", "4e", 0.3395, 0.7212, 0.0813], ["O", "4e", 0.155, 0.6774, 0.6412], ["O", "4e", 0.2429, 0.6816, 0.4292], ["O", "4e", 0.2909, 0.0042, 0.5698], ["O", "4e", 0.3459, 0.2308, 0.8221]], "relaxed_in": "r²SCAN", "starting_structure": "a calculated one from the Materials Project"}, "ground_state": {"method": "r²SCAN", "program": "dft", "energy_above_hull_meV_per_atom": 0, "magnetic_order": "none"}, "notes_on_the_results": {"notes": ["Of the 9.26 that the ions add to the mean permittivity, 2.21 comes from the vibration at 113 cm⁻¹ (kinetic energy 50% Sr and 44% O), 1.17 from that at 204 cm⁻¹ (50% O and 43% Sr) and 1.12 from that at 145 cm⁻¹ (59% O and 36% Sr). The lowest vibration that adds 0.1 or more is at 85 cm⁻¹ (65% Sr, 24% O and 11% Si), and adds 0.32. The polar vibrations' mean frequency, weighted by what each adds and taken over inverse squares, is 152 cm⁻¹.", "The lowest optical vibration's kinetic energy is 76% Sr and 21% O, and the highest one's 54% O and 46% Si.", "The structure's symmetry forbids piezoelectricity."]}, "run_times": {"this_property": ["r²SCAN DFPT Γ-point phonons, permittivity and Born charges with their ground state (28 atoms, 24 k-points): 7.5 min on 16 vCPUs (AMD EPYC)."]}}